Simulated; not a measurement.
{"formula": "K2Cu2PuSe4", "space_group": "C2/m", "property": "magnetic ground state among collinear orders", "method": {"name": "r²SCAN+rVV10", "program": "dft", "known_error": "On compounds of Ce, Yb and the actinides in our tests, it told rightly whether a magnet has a net moment or is an antiferromagnet in 29 of 41, and gave moments to 30 of 43 that have no magnetic order."}, "notes": ["The moments are spins alone, and a site's is that within a sphere whose radius is about 0.4 of its atom's shortest bond.", "A label such as Se1 counts that element's sites, in the structure's order.", "The values with spin–orbit coupling rest on a further run, with no atom moved and the spins started along c. All the others leave it out. A small change in an actinide's spin doesn't show that the coupling matters little.", "A partly filled 5f shell has several states in r²SCAN, and a calculation can end in one that is up to 0.1 eV per atom above the lowest, with another gap and another ranking of the magnetic orders.", "The moments on plutonium are the spins alone, without the orbital moment, which opposes the spin and is usually as large or larger. The real moments on plutonium, and their order, may be quite different, or they may vanish. With five 5f electrons plutonium's real moment is about 1 μB at most, and with six it is zero, so a larger spin here doesn't mean a larger real moment.", "r²SCAN puts the filled 5f levels of plutonium too high and the empty ones too low, so the real gap may be much wider than r²SCAN's."], "caution": "Some of these results are doubtful; see the notes after them.", "structure": {"cell": {"a": 14.804, "b": 4.072, "c": 7.762, "beta": 109.85}, "sites": [["K", "4i", 0.1347, 0, 0.5623], ["Cu", "4i", 0.3174, 0, 0.0131], ["Pu", "2a", 0, 0, 0], ["Se", "4i", 0.2013, 0, 0.181], ["Se", "4i", 0.479, 0, 0.2391]], "relaxed_in": "r²SCAN+rVV10", "starting_structure": "a calculated one from the Alexandria database"}, "values": {"magnetic_order": "antiferromagnetic", "kind_of_order_is_decided_in_this_method": true, "net_moment_μB_per_formula_unit": 0.0, "site_moments_μB": {"Pu": [4.37, -4.37], "Se1": [0.07, -0.07]}, "with_spin_orbit": {"sizes_of_spin_moments_μB": {"Pu": 4.13}}, "without_it_on_the_same_k_points": {"sizes_of_spin_moments_μB": {"Pu": 4.37}}, "list_of_orders": [{"order": "the ground state's order (spins opposed in all of the Pu–Pu pairs at 4.07 Å, half at 7.68 Å and all at 7.76 Å)", "energy_meV_per_magnetic_atom": -8.2}, {"order": "spins opposed in all of the Pu–Pu pairs at 4.07 Å, half at 7.68 Å and none at 7.76 Å", "energy_meV_per_magnetic_atom": -6.9}, {"order": "spins opposed in none of the Pu–Pu pairs at 4.07 Å, none at 7.68 Å and all at 7.76 Å", "energy_meV_per_magnetic_atom": -2.3}, {"order": "parallel spins", "energy_meV_per_magnetic_atom": 0}]}, "ground_state": {"method": "r²SCAN+rVV10", "program": "dft", "energy_above_hull_meV_per_atom": 0}, "notes_on_the_results": {"notes": ["By their coarse meshes of k-points, the list's energies can be several meV off.", "Spins are opposed in all of the Pu–Pu pairs at 4.07 Å. The spins form alternating (1 1 −1) layers, 3.6 Å apart.", "This is the lowest state found from six collinear starts. The list's distances and energies, per Pu, are from rougher runs with fewer k-points, on the structure relaxed from parallel spins. With the full k-points, and relaxed only where that promised a gain, this state lies 8.4 meV per Pu below parallel spins. Relaxing this order promised next to no gain, so its structure is the one to which the parallel start relaxed. The list leaves out further states, from +1.2 up.", "The ground state's band edges weren't searched for again with spin–orbit coupling, so its gap with that may be too wide."]}}